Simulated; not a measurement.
{"material": "amorphous Sn₇₀Ga₁₈W₁₂ oxide", "family": "amorphous oxide semiconductors", "design": {"base": "Sn", "second": "Ga", "second_percent": 18, "third": "W", "third_percent": 12, "fourth": null, "fourth_percent": 0}, "nominal_atomic_percent": {"Ga": 5.94, "O": 67.0, "Sn": 23.1, "W": 3.96}, "method": "One cell of this glass, which learned potentials quenched from the melt and DFT then relaxed. One cell's values scatter about the glass's. Springs kept the hot anions from pairing. So fast a quench leaves more disorder than a real glass has, and the composition may really crystallise or unmix. VASP then calculated the cells in r²SCAN+rVV10 at one k-point, without spin. A cell counts as relaxed if no force is over 0.15 eV/Å. A learned potential proposes how the ions follow a strain or a field, and directions in which it slides are pinned. That can leave one cell's modulus a fifth too high. The moduli are Voigt's averages, an upper bound. Neighbours are counted within 1.32 times the cation's usual distance to its three nearest anions, and their means are over the cations. The mean bond length averages each kind of bond's median. The formation energy is from the elements' crystals and molecules, whose runs had their own cutoff and k-meshes, with no correction. The electrons' responses are plain r²SCAN's. ε∞ is from our DFT code, by perturbation theory on a 3×3×3 mesh, with the cells as VASP had relaxed them. The ions' part of κ is VASP's, with Born charges from a finite field at one k-point. The spectrum is VASP's, of independent electrons on a 3×3×3 mesh, with the empty bands raised by HSE06's shift. Tauc's line is fitted where α is 30,000 to 200,000 per cm, and no gap is given where it ends well below the cells' lowest transitions. The index is at 633 nm, from our DFT code's ε∞, with that spectrum's dispersion.", "check_against_measurements": {"summary": "Against measurements on dense films and bulk glasses of oxides and oxynitrides, this method's mean error, and its root-mean-square error in a change, were: density 1% low and 5% (45 cases); Young's modulus 18% low and 21% (29 cases); index 1% high and 3% (34 cases); dielectric constant κ 3% low and 37% (76 cases); Tauc gap 13% low and 23% (31 cases, and 1 with no value). Over amorphous materials of all sorts, they were 1% high and 2% for 50 bond lengths, and 1% high and 13% for 53 coordination numbers. No formation energy or thermal conductivity was compared. Those cases had ε∞ from VASP's finite field at one k-point, so the index and κ with our DFT code's ε∞ haven't been compared with measurements.", "properties": {"density": {"bar": "met", "least_change_taken_as_resolved": "12%"}, "Young's modulus": {"bar": "missed, with an error in a change of 21% (23% among films), against a bar of 11% and 64% for predicting no change", "least_change_taken_as_resolved": "26%"}, "refractive index": {"bar": "missed, with an error in a change of 4.1% among films, against a bar of 3.5% and 19% for predicting no change", "least_change_taken_as_resolved": "7%"}, "dielectric constant κ": {"bar": "missed, with an error in a change of 37% (45% among films), against a bar of 15% and 90% for predicting no change", "least_change_taken_as_resolved": "57%"}, "mean bond length": {"bar": "missed, with an error in a change of 2.7% among films, against a bar of 2% and 22% for predicting no change", "least_change_taken_as_resolved": "4%"}, "mean coordination number": {"bar": "missed, with an error in a change of 13% (15% among films), against a bar of 10% and 69% for predicting no change", "least_change_taken_as_resolved": "17%"}}}, "atoms_in_the_cell": {"Ga": 6, "O": 67, "Sn": 23, "W": 4}, "density_g_per_cm3": 6.348, "youngs_modulus_gpa": 122.907, "mean_coordination": 5.606, "mean_bond_length_angstrom": 2.012, "formation_energy_ev_per_atom": -1.839, "static_dielectric_constant": 12.749, "refractive_index": 2.059, "tauc_gap_ev": 3.451, "bulk_modulus_gpa": 103.713, "shear_modulus_gpa": 47.182, "electronic_dielectric_constant": 4.067, "hse06_gap_between_levels_at_gamma_ev": 3.076, "failures": [], "structure_from_the_learned_potential": {"cubic_cell_side_angstrom": 10.924, "positions_angstrom": {"Ga": [[10.456, 4.807, 9.599], [0.578, 0.137, 9.384], [9.715, 4.23, 5.935], [7.545, 1.301, 2.535], [3.834, 0.134, 6.707], [10.332, 7.866, 8.761]], "O": [[10.732, 3.19, 2.942], [9.595, 3.192, 10.239], [9.559, 0.319, 5.62], [6.687, 7.089, 6.897], [8.136, 5.88, 1.421], [5.117, 0.923, 7.858], [10.895, 5.292, 0.73], [1.995, 5.578, 3.522], [10.709, 5.804, 5.726], [9.576, 4.032, 7.791], [4.739, 9.438, 7.505], [5.762, 3.661, 2.288], [8.785, 2.798, 5.088], [2.332, 9.914, 6.841], [9.541, 0.943, 2.66], [3.757, 7.003, 8.238], [10.373, 6.885, 3.378], [6.882, 4.696, 8.078], [5.563, 5.592, 0.485], [4.93, 5.141, 5.951], [3.694, 10.004, 1.898], [0.17, 1.008, 7.723], [2.735, 4.152, 6.902], [1.291, 9.886, 2.201], [6.304, 7.173, 9.465], [0.964, 2.871, 0.683], [0.373, 3.017, 5.744], [7.716, 1.518, 8.024], [0.001, 9.516, 8.302], [8.015, 9.666, 9.172], [2.479, 8.57, 4.433], [6.201, 6.165, 3.098], [8.148, 2.97, 1.769], [5.858, 2.55, 5.962], [10.788, 8.489, 5.523], [7.148, 0.58, 4.227], [9.006, 7.38, 7.547], [3.142, 1.856, 6.396], [1.359, 7.53, 1.096], [1.765, 9.906, 10.351], [8.157, 5.496, 5.382], [2.113, 6.83, 6.359], [7.668, 8.065, 4.496], [10.179, 0.381, 10.757], [5.28, 10.689, 10.161], [6.06, 9.234, 2.896], [5.048, 7.969, 5.153], [8.793, 5.813, 9.578], [1.035, 0.302, 4.811], [7.054, 10.337, 6.48], [5.597, 1.091, 2.192], [4.327, 10.658, 4.934], [2.59, 1.452, 3.099], [3.937, 3.399, 4.173], [2.195, 1.328, 9.078], [2.82, 5.518, 10.092], [0.448, 6.353, 8.841], [3.564, 1.78, 0.442], [3.864, 8.218, 0.262], [1.174, 3.906, 8.94], [4.102, 3.295, 9.223], [6.765, 8.621, 0.564], [7.546, 0.204, 0.981], [6.889, 3.544, 10.524], [9.01, 8.61, 1.904], [3.077, 4.082, 1.533], [9.949, 8.182, 10.541]], "Sn": [[1.14, 7.0, 4.555], [2.604, 10.502, 3.7], [1.184, 4.4, 2.201], [3.523, 8.222, 6.453], [6.293, 6.319, 5.065], [4.453, 6.681, 10.144], [8.093, 3.227, 8.894], [6.361, 10.281, 8.386], [5.62, 10.223, 1.186], [9.253, 7.205, 5.432], [7.232, 7.67, 2.308], [1.455, 2.519, 7.387], [4.086, 2.412, 2.3], [10.013, 2.171, 1.066], [4.184, 1.348, 9.547], [2.586, 3.499, 10.532], [7.789, 1.303, 6.008], [10.263, 7.084, 1.366], [2.197, 5.703, 8.084], [8.689, 9.736, 0.134], [0.261, 10.261, 6.43], [10.493, 1.697, 4.343], [6.165, 9.705, 4.791]], "W": [[4.318, 3.425, 5.86], [2.267, 9.072, 0.9], [7.465, 6.38, 8.375], [6.861, 4.482, 1.155]]}}, "structure_relaxed_by_dft": {"cubic_cell_side_angstrom": 10.904, "positions_angstrom": {"Ga": [[10.426, 4.807, 9.588], [0.576, 0.135, 9.366], [9.674, 4.212, 5.92], [7.534, 1.305, 2.538], [3.828, 0.121, 6.696], [10.284, 7.854, 8.747]], "O": [[10.724, 3.185, 2.934], [9.552, 3.192, 10.231], [9.537, 0.31, 5.615], [6.649, 7.065, 6.863], [8.194, 5.899, 1.445], [5.131, 0.895, 7.849], [10.894, 5.278, 0.705], [1.991, 5.557, 3.526], [10.689, 5.781, 5.723], [9.513, 4.053, 7.786], [4.739, 9.392, 7.472], [5.734, 3.677, 2.261], [8.755, 2.778, 5.061], [2.319, 9.882, 6.838], [9.522, 0.938, 2.653], [3.738, 7.002, 8.221], [10.342, 6.852, 3.375], [6.825, 4.708, 8.114], [5.632, 5.635, 0.446], [4.918, 5.141, 5.955], [3.682, 9.987, 1.895], [0.167, 1.011, 7.703], [2.74, 4.146, 6.9], [1.285, 9.918, 2.171], [6.27, 7.279, 9.398], [0.97, 2.85, 0.672], [0.361, 3.013, 5.733], [7.708, 1.513, 8.02], [10.899, 9.499, 8.285], [8.034, 9.653, 9.154], [2.464, 8.556, 4.417], [6.202, 6.135, 3.054], [8.146, 2.998, 1.796], [5.874, 2.538, 5.979], [10.758, 8.47, 5.506], [7.13, 0.564, 4.226], [8.972, 7.364, 7.511], [3.148, 1.852, 6.392], [1.324, 7.517, 1.152], [1.766, 9.851, 10.308], [8.126, 5.462, 5.349], [2.109, 6.801, 6.336], [7.651, 8.041, 4.479], [10.168, 0.382, 10.746], [5.257, 10.637, 10.142], [6.049, 9.21, 2.885], [5.026, 7.938, 5.115], [8.759, 5.849, 9.579], [1.036, 0.304, 4.805], [7.054, 10.286, 6.479], [5.588, 1.098, 2.205], [4.323, 10.632, 4.917], [2.572, 1.475, 3.099], [3.964, 3.369, 4.182], [2.199, 1.33, 9.068], [2.834, 5.496, 10.066], [0.445, 6.353, 8.822], [3.575, 1.778, 0.44], [3.864, 8.185, 0.295], [1.157, 3.895, 8.918], [4.125, 3.287, 9.203], [6.774, 8.618, 0.557], [7.531, 0.234, 0.955], [6.862, 3.52, 10.535], [9.008, 8.626, 1.929], [3.08, 4.084, 1.52], [9.933, 8.17, 10.536]], "Sn": [[1.132, 6.986, 4.546], [2.6, 10.493, 3.682], [1.191, 4.395, 2.188], [3.509, 8.197, 6.425], [6.268, 6.295, 5.03], [4.457, 6.679, 10.111], [8.046, 3.227, 8.891], [6.35, 10.202, 8.381], [5.606, 10.213, 1.19], [9.233, 7.172, 5.406], [7.232, 7.664, 2.293], [1.449, 2.517, 7.367], [4.078, 2.42, 2.296], [10.0, 2.17, 1.063], [4.193, 1.337, 9.528], [2.583, 3.48, 10.498], [7.772, 1.285, 6.008], [10.2, 7.046, 1.363], [2.183, 5.698, 8.068], [8.685, 9.727, 0.148], [0.254, 10.235, 6.415], [10.475, 1.691, 4.333], [6.158, 9.674, 4.784]], "W": [[4.327, 3.412, 5.877], [2.255, 9.04, 0.9], [7.435, 6.399, 8.358], [6.88, 4.488, 1.176]]}}, "run_times": ["r²SCAN response to a field in our DFT code, 4 runs (100 atoms): 31 to 38 s each on one H100."]}